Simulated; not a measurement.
{"film": "phosphosilicate glass with one P to eight Si", "guest": "Mn", "charge": "0", "method": "Plane-wave PAW DFT in our DFT code, at Γ, in fixed periodic cells with one added atom of the guest. Many starts were proposed by a learned potential, and r²SCAN found every structure here, with a cutoff of 330 eV, coarse grids and a held total spin. Energies are single points at those structures, with a free spin and the program's search for lower electronic states, in r²SCAN, r²SCAN+rVV10 and PBEsol at 570 eV, and in HSE06 and DD-PBE0 at 510 eV. (The cutoffs are smooth, and the program's warnings quote their upper ends, 10% higher.) Another method may prefer another site, spin or path than r²SCAN's. DD-PBE0 is PBE0 with 1/ε∞ of exact exchange, here 0.46. A full shell with a wide gap was tested for a magnetic state only in r²SCAN. There is no spin–orbit coupling, and no thermal or zero-point term. A cell's highest filled and lowest empty Kohn–Sham levels are given where they lie at the guest, shifted for its images, which can put them outside the gap.", "cells": "The film is modelled by 5 periodic cells, with no surface, which were chosen from 12 for a low energy and a wide gap. Each was built from chosen groups, with no dangling bond, by Wooten, Winer and Weaire's bond switching on our own rough springs, at a chosen 2.2 g/cm³, so its chemistry is assumed, and a deposited film has more defects. The learned potential PET-MAD-S 1.6 then relaxed each, with or without a brief anneal, and kept whichever of 50 or more local disturbances lowered it, and r²SCAN+rVV10 relaxed it to zero stress. This record uses 3 of them.", "check_against_measurements": "This film and charge haven't been checked. In the method's main check, which it missed, singly charged ions' barriers in SiO₂ and As₂Se₃ were about a quarter too low. Six looser comparisons were from 56% too low to 31% too high, and four disputed or doubtful measurements were missed by factors of 2 to 9.", "known_errors": "Cells' barriers scatter by a median 21% of their mean. A missed chain leaves a barrier too high, and a missed site too low. Searched twice as hard from another seed, 11 barriers under 2.8 eV moved by a mean of 7% (37% at worst). Higher ones are usually too high: 11 moved by a mean of 12% (39% at worst), mostly downwards. The RPA, at r²SCAN's structures, differed from 113 full shells' barriers by a mean of 4%, and VASP's r²SCAN from 14 barriers by 1%. In cells four times as large, 9 barriers at charge +1 moved by a mean of 1.4%, and 3 other saddles weren't found again. Real films have rarer and deeper traps, and other defects, than a few small cells do.", "film_alone": {"atoms_in_a_cell": {"Si": 32, "P": 4, "O": 74}, "density_g_per_cm3": 2.31, "r²SCAN_permittivity_at_Γ_as_a_median_of_three_cells": {"static": 4.0, "optical": 2.19}, "gap_at_Γ_eV": {"r²SCAN": 6.0, "r²SCAN+rVV10": 5.88, "PBEsol": 5.3, "HSE06": 7.1, "DD-PBE0": 10.04}}, "definitions": "A cell's barrier is the highest top on the lowest chain of hops found that takes the guest from its lowest site to a site at least 10 Å away, and counts from the lowest site. The search, in r²SCAN, pulled the guest from the low sites in many directions, ran elastic bands between some of them, converged the saddles that mattered, and relaxed to both sides of each. The other methods were run only at the first site and r²SCAN's one or two highest tops, so they can miss their own highest. It's that atom's own barrier, with no field and no other defect. The charge is the whole cell's, and the barrier has no correction for its images. The film's strain energy is that of its atoms as they stand, with the guest taken away, over the untouched film. Its lasting change compares the last site with the first, each emptied and relaxed. Two of the film's atoms count as bonded up to 0.33 Å over their covalent radii's sum, unless both are Si, Ge, B or P and they share two or more N, O or C neighbours. A bond is listed as broken or made only if their distance also changes by over 0.5 Å, and a metal's contacts with metals, Si or Ge aren't listed.", "this_charge's_mean_energy_over_the_stablest_at_mid-gap_eV": {"r²SCAN": 0.0, "HSE06": 0.03}, "mean_barrier_eV": {"r²SCAN": 2.89, "r²SCAN+rVV10": 2.86, "PBEsol": 2.51, "HSE06": 2.83, "DD-PBE0": 2.96}, "methods_spread_percent_of_r²SCAN's": 16, "methods_agree_on_the_cells'_order": true, "rates": {"about": "log₁₀ of the rate a second of such a move, from each method's mean barrier, with an assumed prefactor of 10¹³ a second, no field, and the film and the charge unchanged. An error of 0.2 eV is 1.5 powers of ten at 400 °C.", "100 °C": {"r²SCAN": -26.0, "r²SCAN+rVV10": -25.6, "PBEsol": -20.9, "HSE06": -25.2, "DD-PBE0": -27.0, "r²SCAN's_slowest_and_fastest_cells": [-34.1, -16.0]}, "400 °C": {"r²SCAN": -8.6, "r²SCAN+rVV10": -8.4, "PBEsol": -5.8, "HSE06": -8.2, "DD-PBE0": -9.2, "r²SCAN's_slowest_and_fastest_cells": [-13.1, -3.1]}}, "by_cell": {"cell 1": {"search": "14 paths that a learned potential proposed, 468 pulls (105 of them drawing together atoms of the film that had lost a bond) and 5 bands met 227 sites and 58 converged saddles, in 21,341 force calls, of which the last 7,692 gained little or nothing.", "barrier_eV": {"r²SCAN": 3.49, "r²SCAN+rVV10": 3.48, "PBEsol": 3.15, "HSE06": 3.41, "DD-PBE0": 3.62}, "r²SCAN": {"lowest_site": {"film's_bonds_changed": {"broken": {"P–O": 2}, "made": {"Si–O": 1, "P–O": 1}}, "neighbours_Å": "O 2.00, O 2.01, O 2.02, O 2.22", "guest's_Bader_charge_e": 1.54, "cell's_moment_μB": 5.0, "guest's_Hirshfeld_moment_μB": 4.57, "highest_filled_level": {"over_the_film's_valence_edge_eV": 1.99, "share_on_the_guest": 0.41}, "film's_strain_energy_eV": 7.24, "atoms_within_3.6_Å_of_the_guest_xyz": "O 0.65 -1.24 1.42; O 0.81 -1.14 -1.44; O -1.89 -0.61 -0.41; O 1.77 1.33 0.14; O -0.30 2.55 0.85; P 2.12 -1.23 1.70; P -2.32 -1.43 -1.58; Si 1.26 2.86 0.44; O 3.05 -0.64 0.66; P 0.44 -2.56 -1.91; Si 3.21 0.67 -0.62; O -2.29 1.45 2.09; O 0.14 -3.43 -0.52; O -1.29 -2.38 -2.22; Si -1.90 2.70 1.15"}, "highest_top": {"distance_from_the_lowest_site_Å": 8.6, "film's_bonds_changed_since_then": {"broken": {"Si–O": 1, "P–O": 1}, "made": {"Si–O": 2, "P–O": 1}}, "neighbours_Å": "O 2.00, O 2.08, O 2.12, O 2.45", "guest's_Bader_charge_e": 1.56, "cell's_moment_μB": 5.0, "guest's_Hirshfeld_moment_μB": 4.65, "lowest_empty_level": {"over_the_film's_valence_edge_eV": 3.17, "share_on_the_guest": 0.91}, "film's_strain_energy_eV": 8.9, "atoms_within_3.6_Å_of_the_guest_xyz": "O 1.69 0.40 -0.99; O -1.92 -0.58 -0.56; O -1.19 -0.01 1.75; O 0.95 2.15 0.68; O 1.25 -0.46 2.32; Si -2.61 -0.09 0.88; Si 2.34 1.58 0.04; Si -0.20 -0.30 3.06; Si -2.19 -1.61 -1.89; O -1.65 -2.72 1.23; Si 2.34 -0.03 -2.50; O -0.95 -2.61 -2.01; O 3.16 0.83 1.20; O -3.13 1.40 0.62; O 1.42 -1.20 -3.07"}, "hops": [{"top_eV": 1.84, "neighbours_at_the_top_Å": "O 1.93, O 2.04, O 2.16, O 2.30, O 2.51", "next_site_eV": 0.49, "neighbours_there_Å": "O 1.95, O 2.02, O 2.14, O 2.32, O 2.33", "guest_moves_Å": 0.3, "film's_largest_move_Å": 3.0, "lesser_sites_passed": 4}, {"top_eV": 2.22, "neighbours_at_the_top_Å": "O 1.93, O 2.03, O 2.10, O 2.12", "next_site_eV": 0.55, "neighbours_there_Å": "O 1.92, O 1.99, O 2.13, O 2.44, O 2.63", "guest_moves_Å": 4.0, "film's_largest_move_Å": 2.0, "lesser_sites_passed": 1}, {"top_eV": 2.21, "top_is": "the highest point of a pull or a band, as no saddle converged", "neighbours_at_the_top_Å": "O 1.93, O 2.13, O 2.20, O 2.28, O 2.30", "next_site_eV": 1.18, "neighbours_there_Å": "O 1.94, O 2.06, O 2.06, O 2.29, P 2.54", "guest_moves_Å": 0.6, "film's_largest_move_Å": 2.1, "lesser_sites_passed": 3}, {"top_eV": 2.31, "neighbours_at_the_top_Å": "O 2.02, O 2.08, O 2.18, O 2.37", "next_site_eV": 1.54, "neighbours_there_Å": "O 1.93, O 2.00, O 2.29", "guest_moves_Å": 4.2, "film's_largest_move_Å": 1.4, "lesser_sites_passed": 5}, {"top_eV": 3.49, "neighbours_at_the_top_Å": "O 2.00, O 2.08, O 2.12, O 2.45", "next_site_eV": 1.21, "neighbours_there_Å": "O 1.85, O 2.16, O 2.27, O 2.27, O 2.63", "guest_moves_Å": 3.7, "film's_largest_move_Å": 1.6, "lesser_sites_passed": 2}, {"top_eV": 2.84, "neighbours_at_the_top_Å": "O 2.00, O 2.04, O 2.14, O 2.16, O 2.60, O 2.65", "next_site_eV": 2.68, "neighbours_there_Å": "O 2.04, O 2.15, O 2.17, O 2.17, O 2.31, O 2.34", "guest_moves_Å": 3.1, "film's_largest_move_Å": 1.8, "lesser_sites_passed": 2}], "film's_bonds_changed_at_the_end": {"broken": {"Si–O": 2, "P–O": 2}, "made": {"Si–O": 2, "P–O": 2}}, "lasting_change_in_the_film_eV": 0.4}}, "cell 2": {"search": "10 paths that a learned potential proposed, 229 pulls (50 of them drawing together atoms of the film that had lost a bond) and 4 bands met 123 sites and 33 converged saddles, in 12,483 force calls, of which the last 7,364 gained little or nothing.", "barrier_eV": {"r²SCAN": 3.04, "r²SCAN+rVV10": 2.98, "PBEsol": 2.55, "HSE06": 3.03, "DD-PBE0": 3.09}, "r²SCAN": {"lowest_site": {"film's_bonds_changed": {"broken": {"Si–O": 1, "P–O": 1}, "made": {"Si–O": 1}}, "neighbours_Å": "O 1.91, O 1.92, O 2.29, O 2.37", "guest's_Bader_charge_e": 1.51, "cell's_moment_μB": 5.0, "guest's_Hirshfeld_moment_μB": 4.57, "highest_filled_level": {"over_the_film's_valence_edge_eV": 2.2, "share_on_the_guest": 0.59}, "lowest_empty_level": {"over_the_film's_valence_edge_eV": 5.7, "share_on_the_guest": 0.67}, "film's_strain_energy_eV": 7.76, "atoms_within_3.6_Å_of_the_guest_xyz": "O 0.79 0.73 1.58; O -1.56 -0.78 0.78; O 0.98 -0.16 -2.07; O -0.69 2.25 -0.25; O -1.33 -1.17 -2.21; Si -2.55 0.00 1.73; Si -0.33 -0.31 -3.13; O 1.72 2.54 -1.11; O -2.12 1.60 1.91; Si 0.88 0.57 3.14; Si -1.49 2.81 1.10; O 3.19 0.49 -1.12; Si 0.31 3.29 -1.07; P 2.56 -0.18 -2.40"}, "highest_top": {"distance_from_the_lowest_site_Å": 10.0, "film's_bonds_changed_since_then": {"broken": {"Si–O": 1}, "made": {"Si–O": 3}}, "neighbours_Å": "O 1.95, O 2.10, O 2.16, O 2.24", "guest's_Bader_charge_e": 1.52, "cell's_moment_μB": 5.0, "guest's_Hirshfeld_moment_μB": 4.58, "lowest_empty_level": {"over_the_film's_valence_edge_eV": 3.89, "share_on_the_guest": 0.86}, "film's_strain_energy_eV": 9.69, "atoms_within_3.6_Å_of_the_guest_xyz": "O -0.31 1.37 -1.36; O -1.55 -1.23 0.69; O 1.89 -0.84 0.62; O 1.57 1.60 0.04; Si 2.39 0.68 1.08; O -2.21 -0.20 -1.68; Si -2.23 -1.57 -0.86; Si 1.32 2.21 -1.56; Si -1.75 1.34 -2.07; O 1.69 0.86 2.52; O 0.86 -3.04 -0.03; O -1.22 -2.70 -1.48; Si 2.13 -2.48 0.75; O 1.58 1.21 -2.80; Si -2.24 -1.39 2.24; O -1.89 -0.02 3.03"}, "hops": [{"top_eV": 2.25, "neighbours_at_the_top_Å": "O 1.89, O 2.14, O 2.29, O 2.36, O 2.51", "next_site_eV": 0.14, "neighbours_there_Å": "O 1.91, O 1.94, O 2.31, O 2.49, O 2.61", "guest_moves_Å": 2.7, "film's_largest_move_Å": 2.6}, {"top_eV": 2.24, "neighbours_at_the_top_Å": "O 1.83, O 2.10, O 2.14, O 2.22", "next_site_eV": 0.37, "neighbours_there_Å": "O 1.90, O 1.95, O 2.13, O 2.33", "guest_moves_Å": 7.6, "film's_largest_move_Å": 4.2, "lesser_sites_passed": 2}, {"top_eV": 0.99, "neighbours_at_the_top_Å": "O 1.85, O 2.06, O 2.20, O 2.37", "next_site_eV": 0.74, "neighbours_there_Å": "O 1.93, O 2.08, O 2.25, O 2.44, O 2.64", "guest_moves_Å": 0.4, "film's_largest_move_Å": 1.5}, {"top_eV": 3.04, "neighbours_at_the_top_Å": "O 1.95, O 2.10, O 2.16, O 2.24", "next_site_eV": 2.65, "neighbours_there_Å": "O 2.05, O 2.12, O 2.26, O 2.53, O 2.64", "guest_moves_Å": 5.5, "film's_largest_move_Å": 1.6, "lesser_sites_passed": 1}], "film's_bonds_changed_at_the_end": {"broken": {"Si–O": 1}, "made": {"Si–O": 3}}, "lasting_change_in_the_film_eV": 1.15}}, "cell 3": {"search": "4 paths that a learned potential proposed, 534 pulls (36 of them drawing together atoms of the film that had lost a bond) and 16 bands met 199 sites and 58 converged saddles, in 22,225 force calls, of which the last 4,123 gained little or nothing.", "barrier_eV": {"r²SCAN": 2.15, "r²SCAN+rVV10": 2.11, "PBEsol": 1.84, "HSE06": 2.07, "DD-PBE0": 2.17}, "r²SCAN": {"lowest_site": {"film's_bonds_changed": {"broken": {"P–O": 1}}, "neighbours_Å": "O 1.86, O 1.92, O 2.34", "guest's_Bader_charge_e": 1.5, "cell's_moment_μB": 5.0, "guest's_Hirshfeld_moment_μB": 4.64, "highest_filled_level": {"over_the_film's_valence_edge_eV": 1.48, "share_on_the_guest": 0.18}, "lowest_empty_level": {"over_the_film's_valence_edge_eV": 4.94, "share_on_the_guest": 0.82}, "film's_strain_energy_eV": 6.47, "atoms_within_3.6_Å_of_the_guest_xyz": "O 1.03 1.31 -0.84; O -1.67 -0.86 0.42; O -0.05 -2.22 -0.74; P -1.73 -2.25 -0.31; O 1.67 1.32 1.99; O -0.19 0.15 3.27; O -0.44 2.88 1.55; Si 1.36 2.23 -2.08; O 2.42 -2.39 -0.19; O -2.28 -1.80 -1.80; Si 1.15 -3.32 -0.53"}, "highest_top": {"distance_from_the_lowest_site_Å": 5.2, "film's_bonds_changed_since_then": {"made": {"Si–O": 2}}, "neighbours_Å": "O 1.99, O 2.12, O 2.18, O 2.52", "guest's_Bader_charge_e": 1.57, "cell's_moment_μB": 5.0, "guest's_Hirshfeld_moment_μB": 4.68, "highest_filled_level": {"over_the_film's_valence_edge_eV": 1.07, "share_on_the_guest": 0.02}, "lowest_empty_level": {"over_the_film's_valence_edge_eV": 3.83, "share_on_the_guest": 0.86}, "film's_strain_energy_eV": 8.43, "atoms_within_3.6_Å_of_the_guest_xyz": "O 0.07 -1.01 -1.71; O 1.13 0.57 1.69; O -0.61 2.07 0.33; O 1.67 1.89 -0.15; Si 0.72 2.19 1.35; O -1.39 -0.04 2.41; P -0.73 -2.14 -2.31; O -2.88 1.61 -0.51; Si -1.80 2.81 -0.50; O 1.70 1.48 -2.53; Si 2.05 -0.25 2.77; O -0.33 2.25 2.79; P 2.73 1.94 -1.32"}, "hops": [{"top_eV": 1.52, "neighbours_at_the_top_Å": "O 1.90, O 1.93, O 2.19, O 2.39", "next_site_eV": 0.27, "neighbours_there_Å": "O 1.89, O 1.94, O 2.37", "guest_moves_Å": 0.8, "film's_largest_move_Å": 1.4, "lesser_sites_passed": 1}, {"top_eV": 2.02, "neighbours_at_the_top_Å": "O 1.97, O 2.05, O 2.12, O 2.24", "next_site_eV": 1.12, "neighbours_there_Å": "O 2.02, O 2.03, O 2.19, O 2.31, O 2.45", "guest_moves_Å": 4.5, "film's_largest_move_Å": 0.6, "lesser_sites_passed": 1}, {"top_eV": 2.15, "neighbours_at_the_top_Å": "O 1.99, O 2.12, O 2.18, O 2.52", "next_site_eV": 1.39, "neighbours_there_Å": "O 1.98, O 2.16, O 2.28, O 2.41, O 2.58", "guest_moves_Å": 2.3, "film's_largest_move_Å": 1.3}, {"top_eV": 1.75, "neighbours_at_the_top_Å": "O 1.98, O 2.19, O 2.22, O 2.41", "next_site_eV": 1.32, "neighbours_there_Å": "O 2.07, O 2.08, O 2.15, O 2.17", "guest_moves_Å": 2.2, "film's_largest_move_Å": 1.8, "lesser_sites_passed": 3}, {"top_eV": 2.04, "neighbours_at_the_top_Å": "O 1.87, O 2.13, O 2.44, O 2.58, O 2.58", "next_site_eV": 1.62, "neighbours_there_Å": "O 1.99, O 2.10, O 2.11, O 2.23, O 2.52, O 2.55", "guest_moves_Å": 4.1, "film's_largest_move_Å": 1.1, "lesser_sites_passed": 3}], "film's_bonds_changed_at_the_end": {"broken": {"Si–O": 1}, "made": {"Si–O": 2}}, "lasting_change_in_the_film_eV": 2.16}}}, "doubts": ["Some of these results are doubtful; see the notes after them."], "notes_on_the_results": {"doubts": ["In cell 2 the guest leaves the film damaged, so a lower way probably exists, which may be a collective one.", "In cell 3 the guest leaves the film damaged, so a lower way probably exists, which may be a collective one."]}, "run_times": ["further relaxations at one charge, in r²SCAN at the searches' cutoff, in our DFT code, 3 runs (111 atoms): 129 to 152 s each on one H100.", "a stretch of the search for hops, in r²SCAN at the searches' cutoff, in our DFT code, 7 runs (111 atoms): 544 to 3,032 s each on one H100.", "searches for saddles and their ends with a learned potential, and not DFT, 6 runs (111 atoms): 435 to 732 s each on one shared H100.", "saddles from proposed paths, in r²SCAN at the searches' cutoff, in our DFT code, 3 runs (111 atoms): 161 to 436 s each on one H100.", "single points in r²SCAN, with the search for lower states, in our DFT code, 12 runs (110 to 111 atoms): 103 to 923 s each on 8 vCPUs (AMD EPYC 9755).", "single points in r²SCAN, then r²SCAN+rVV10, then PBEsol, with the search for lower states, in our DFT code, 7 runs (111 atoms): 201 to 311 s each on 8 vCPUs (AMD EPYC 9755).", "single points in HSE06, then DD-PBE0, with the search for lower states, in our DFT code, 7 runs (111 atoms): 27 to 49 s each on one H100.", "relaxations of the film with the guest taken out, in r²SCAN at the searches' cutoff, in our DFT code, 3 runs (110 atoms): 402 to 1,082 s each on 4 vCPUs (AMD EPYC 9755).", "bands that could complete a lower chain, in r²SCAN at the searches' cutoff, in our DFT code, 2 runs (111 atoms): 72 to 77 s each on one H100."]}